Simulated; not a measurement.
{"formula": "Ca2PdPt", "space_group": "Fm-3m", "property": "optical response and colour of a metal", "method": {"name": "r²SCAN", "program": "dft", "known_error": "In our tests on 21 metals, its reflectance near 633 nm missed the measured one by 4 percentage points in the median, but by 19 to 28 in copper, TiN and AuAl₂, and in an earlier test by 38 in VN."}, "notes": ["The spectrum is that of independent particles, without local fields or spin–orbit coupling. The free electrons' damping isn't calculated, but taken as 0.1 eV. The transitions between bands are smeared by 0.1 eV, and their lifetimes, which would smooth peaks and dips, are left out.", "A reflectance is a flat surface's at normal incidence, and the colour is that of its mirror reflection in daylight. They and ε are means over polarisations. The film is free-standing and has that mean ε, and the sunlight is AM1.5G. The sphere is far smaller than the wavelength, and a value for a range is a mean over photon energy.", "The lowest plasmon is taken as the first energy at which ε₁ rises through zero with an ε₂ under 2, or under 5 if that zero is sharp. The strongest peak of energy loss can lie far higher. Over 8 eV ε₁ often grazes zero, so the plasmon can be many eV wide, and another zero could have counted. Its energy hasn't been tested against measurement."], "values": {"unscreened_plasma_energy_of_free_electrons_eV": 3.54, "lowest_plasmon_eV": 10.27, "interband_onset_eV": null, "reflectance_percent": {"450 nm": 56, "550 nm": 69, "633 nm": 73, "650 nm": 74}, "permittivity_at_633_nm": {"ε1": -14, "ε2": 12}, "interband_ε2": {"0.5 eV": 33, "0.75 eV": 48, "1 eV": 74, "1.25 eV": 52, "1.5 eV": 27, "2 eV": 11, "3 eV": 5.0, "5 eV": 3.7}, "plasmonic_quality_−ε1/ε2_at_633_nm": 1.1, "colour_CIELAB": {"L*": 86, "a*": 0, "b*": 11, "C*": 11}, "sunlight_absorbed_by_an_opaque_piece_percent": 31, "daylight_through_a_10_nm_film_percent": 38, "absorption_of_a_small_sphere_in_water_um2_per_um3": {"400 to 700 nm": 32, "700 to 1350 nm": 3.1}, "mean_interband_ε2_from_800_to_2500_nm": 51}, "structure": {"cell": {"a": 6.953}, "sites": [["Ca", "8c", 0.25, 0.25, 0.25], ["Pd", "4a", 0, 0, 0], ["Pt", "4b", 0.5, 0.5, 0.5]], "relaxed_in": "r²SCAN", "starting_structure": "a calculated one from the Alexandria database"}, "ground_state": {"method": "r²SCAN", "program": "dft", "energy_above_hull_meV_per_atom": 18, "magnetic_order": "none"}, "notes_on_the_results": {"notes": ["The mean ε₁ first rises through zero at 0.44 eV, but with an ε₂ of 43 that is too damped to count as a plasmon. The lowest zero that is sharp, or has little loss, is the plasmon at 10.27 eV.", "Up to 8 eV, the mean ε₂ of the transitions between bands has local peaks of 75 at 1.0 eV and 6.2 at 6.3 eV. It is already over 1 at 0.3 eV, the lowest energy that is looked at, so no onset is given. A clear window, in which it stays under 1 just above the plasmon, is looked for only where the plasmon lies under 5 eV.", "Between 0.5 and 5 eV, a small sphere of it in water absorbs with its most prominent peak at 3.30 eV, where its cross-section for each volume is 79 μm² per μm³ and ε is −2.3 + 4.1i. The sphere's plasmon needs ε₁ near −3.5 and a small ε₂."]}, "run_times": {"this_property": ["r²SCAN single point with independent-particle optics (4 atoms, 9×9×9 k-mesh, 74 bands, k·p interpolation between the k-points): 24 s on 4 vCPUs (AMD EPYC)."]}}